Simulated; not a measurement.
{"material": "C2/m NbSb₂(20-1) on R-3m Pt₂Te₃(0001)", "family": "joints between two conductors", "design": {"substrate": "Pt2Te3", "film": "NbSb2", "fit": 1}, "method": "One abrupt interface between two stoichiometric slabs in vacuum, at 0 K, with the film strained to the substrate. Indices are on the axes of each space group's standard setting. Each crystal was relaxed beforehand in r²SCAN+rVV10 in VASP. The learned potential PET-MAD ranked its faces and endings, and with D3 chose the arrangement, and but for magnetic metals and some other magnets set the film's thinning and inner displacements and each slab's far face, which DFT holds as they are. r²SCAN+rVV10 in our DFT code (PAW, 480 eV, dipole correction) relaxed up to 6 Å on each side of the interface, and the same atoms of each slab alone, for up to three pairs of endings. The values are those of the pair with the highest work of separation less the cost of its two cuts, which is the potential's less what the bare slabs gain in DFT.", "check_against_measurements": {"summary": "The works were compared with published values for 30 pairs. The 6 pairs of solid elements, whose values rest on estimated surface energies, were 0.27 J/m² off (root mean square), but the 24 of a metal on a carbide, nitride or boride, mostly measured as liquid drops and then raised by 28% (the median by which the solid metals' calculated surface energies exceed their liquids' measured surface tensions), were 1.3 J/m² too high on average, and their differences hardly beat predicting none (1.15 against 1.26 J/m²). The work functions of 41 faces, nearly all of elements, were 0.31 eV off, and 0.11 eV too low on average. Works between other compounds, and the distance, are unchecked. About a fifth of the library was added after this comparison: most of its magnets, ordered alloys and semimetals, every crystal of over 24 atoms, and those with Pr, Nd or a noble gas.", "properties": {"work of separation": {"bar": "missed, with an error in a change of 1.18 J/m², against a bar of 0.45 and 1.44 for predicting no change", "least_change_taken_as_resolved": "1.45 J/m²"}, "contact potential": {"bar": "missed, with an error in a change of 0.41 eV, against a bar of 0.30 and 0.82 for predicting no change", "least_change_taken_as_resolved": "0.45 eV"}}}, "warnings": ["Nothing tests how far the two crystals would react in time, or whether this interface could be grown. Other faces, endings or oxygen contents can give very different values."], "caution": "Some of these results are doubtful; see the notes after them.", "substrate": {"formula": "Pt2Te3", "space_group": "R-3m", "lattice_lengths_A": [4.014, 4.014, 51.778], "face": "(0001)", "cells_in_the_ending": 1, "outer_planes_before_relaxing": "Te, Pt at 1.4 Å, Te at 2.7 Å", "on_the_relaxed_bare_face": "each element's outermost atom lies at a depth of 0.0 Å for Te and 1.4 Å for Pt", "bare_work_function_eV": 4.68}, "film": {"formula": "NbSb2", "space_group": "C2/m", "lattice_lengths_A": [10.262, 3.658, 8.371], "face": "(20-1)", "cells_in_the_ending": 1, "outer_planes_before_relaxing": "Sb, Sb at 0.3 Å, Nb at 1.0 Å, Nb at 2.1 Å", "on_the_relaxed_bare_face": "each element's outermost atom lies at a depth of 0.0 Å for Sb and 1.0 Å for Nb", "note": "The lattice lengths are the unstrained crystal's, and the bare levels the strained film's.", "bare_work_function_eV": 4.89}, "fit": "4 cells of NbSb₂(20-1) on 7 of Pt₂Te₃(0001), with [010] along [10-10], in 97.7 Å² and 142 atoms; the film is strained by −3.8% and −5.0% in the plane and +2.9% along its normal", "values": {"work_of_separation_J_per_m2": 0.42, "shortest_distance_across_A": 3.26, "contact_potential_eV": 0.21}, "standard_errors": {}, "definitions": {"work_of_separation_J_per_m2": "The energy to part the interface into two relaxed slabs, with the film still strained.", "shortest_distance_across_A": "The shortest distance between an atom of the substrate and one of the film.", "contact_potential_eV": "The film's work function less the substrate's, on the bare faces that join."}, "search": ["the learned potential PET-MAD, with D3's dispersion, relaxed 32 placings, and has a work of separation of 0.60 J/m² for this one", "Pt₂Te₃ ends, before relaxing and in one cell of its face, in Te, Pt at 1.4 Å, Te at 2.7 Å", "NbSb₂ ends, before relaxing and in one cell of its face, in Sb, Sb at 0.3 Å, Nb at 1.0 Å, Nb at 2.1 Å"], "other_endings": [], "bonding": "shortest distance across 3.26 Å (Sb–Te, the film's atom first); contacts within 1.17 times their covalent radii and 0.7 Å of both atoms' shortest: none", "structure": {"cell_A": [[0.0, 6.952, 0.0], [-14.048, -3.476, 0.0], [0.0, 0.0, 44.8]], "symbols": "Te Pt Te Te Pt Pt Te Te Pt Te Te Pt Te Te Pt Pt Te Te Pt Te Te Pt Te Te Pt Pt Te Te Pt Te Te Pt Te Te Pt Pt Te Te Pt Te Te Pt Te Te Pt Pt Te Te Pt Te Te Pt Te Te Pt Pt Te Te Pt Te Te Pt Te Te Pt Pt Te Te Pt Te Sb Sb Nb Nb Sb Sb Sb Sb Nb Nb Sb Sb Sb Sb Nb Nb Sb Sb Sb Sb Nb Nb Sb Sb Sb Sb Nb Nb Sb Sb Sb Sb Nb Nb Sb Sb Sb Sb Nb Nb Sb Sb Sb Sb Nb Nb Sb Sb Sb Sb Nb Nb Sb Sb Sb Sb Nb Nb Sb Sb Sb Sb Nb Nb Sb Sb Sb Sb Nb Nb Sb Sb", "substrate_atoms": 70, "positions_from_the_learned_potential_A": [[-12.05, 2.31, 6.81], [-10.04, 1.15, 8.2], [-12.05, -0.0, 9.58], [-12.04, 2.32, 12.27], [-10.03, 1.16, 13.48], [-10.03, 3.48, 14.95], [-12.04, 2.32, 16.15], [-10.04, 1.15, 18.83], [-12.05, 0.02, 20.22], [-12.01, 2.36, 21.56], [-8.04, 2.31, 6.81], [-6.03, 1.15, 8.2], [-8.04, -0.0, 9.58], [-8.03, 2.32, 12.27], [-6.02, 1.16, 13.48], [-6.02, 3.48, 14.95], [-8.03, 2.32, 16.15], [-6.02, 1.11, 18.8], [-8.03, -0.02, 20.18], [-8.02, 2.3, 21.58], [-10.04, -1.16, 6.81], [-8.04, 4.63, 8.2], [-10.05, 3.47, 9.58], [-10.03, -1.16, 12.27], [-8.03, 4.63, 13.48], [-8.03, -0.0, 14.95], [-10.03, -1.16, 16.15], [-7.99, 4.63, 18.78], [-10.01, 3.48, 20.17], [-10.01, -1.17, 21.58], [-4.02, 2.31, 6.81], [-2.02, 1.15, 8.2], [-4.02, -0.0, 9.58], [-4.01, 2.32, 12.27], [-2.01, 1.16, 13.48], [-2.01, 3.48, 14.95], [-4.01, 2.32, 16.15], [-2.01, 1.14, 18.82], [-4.02, -0.02, 20.2], [-4.02, 2.3, 21.59], [-6.03, -1.16, 6.81], [-4.02, 4.63, 8.2], [-6.03, 3.47, 9.58], [-6.02, -1.16, 12.27], [-4.01, 4.63, 13.48], [-4.01, -0.0, 14.95], [-6.02, -1.16, 16.15], [-4.02, 4.65, 18.78], [-6.0, 3.44, 20.13], [-6.03, -1.22, 21.54], [-0.01, 2.31, 6.81], [-12.05, -2.32, 8.2], [-0.01, 6.95, 9.58], [-14.05, -1.16, 12.27], [-12.04, -2.32, 13.48], [-12.04, -0.0, 14.95], [-0.0, 2.32, 16.15], [-12.03, -2.3, 18.84], [-0.0, 0.02, 20.21], [-0.05, 2.36, 21.59], [-2.02, 5.79, 6.81], [-0.01, 4.63, 8.2], [-2.02, 3.47, 9.58], [-2.01, 5.79, 12.27], [-14.05, 1.16, 13.48], [-0.0, 6.95, 14.95], [-2.01, 5.79, 16.15], [-0.03, 4.66, 18.83], [-2.04, 3.48, 20.16], [-2.0, 5.8, 21.6], [-6.17, 3.47, 37.99], [-10.27, 3.46, 37.74], [-8.17, -1.75, 36.83], [-12.42, 3.47, 35.68], [-10.35, -1.75, 35.1], [-7.42, 3.47, 34.7], [-5.52, 5.21, 32.73], [-9.61, -1.74, 32.41], [-7.54, 3.47, 31.74], [-11.76, -1.74, 30.54], [-9.69, 3.46, 29.87], [-6.76, 5.21, 29.55], [-11.88, -1.75, 27.6], [-8.92, 3.48, 27.2], [-6.88, 5.23, 26.57], [-11.09, 3.44, 25.5], [-9.08, -1.77, 24.54], [-6.05, 3.52, 24.39], [-6.17, -0.01, 37.99], [-10.27, -0.01, 37.74], [-8.17, 1.73, 36.83], [-12.42, -0.01, 35.68], [-10.35, 1.73, 35.1], [-7.42, -0.01, 34.7], [-5.52, 1.73, 32.73], [-9.61, 1.74, 32.41], [-7.54, -0.0, 31.74], [-11.76, 1.73, 30.54], [-9.69, -0.01, 29.87], [-6.76, 1.73, 29.55], [-11.89, 1.73, 27.61], [-8.92, 0.01, 27.2], [-6.87, 1.75, 26.57], [-11.11, 0.01, 25.5], [-9.06, 1.71, 24.55], [-6.02, 0.03, 24.41], [-13.2, 1.73, 37.99], [-3.24, 5.2, 37.74], [-1.14, -0.01, 36.83], [-5.4, 5.2, 35.68], [-3.33, -0.01, 35.1], [-0.4, 5.21, 34.7], [-12.54, 3.47, 32.73], [-2.59, -0.0, 32.41], [-0.52, 5.21, 31.74], [-4.74, -0.01, 30.54], [-2.67, 5.2, 29.87], [-13.78, 3.47, 29.55], [-4.85, 0.01, 27.57], [-1.9, 5.2, 27.19], [-13.91, 3.47, 26.56], [-4.06, 5.21, 25.47], [-2.03, 0.03, 24.53], [-13.1, 1.68, 24.43], [-13.2, -1.74, 37.99], [-3.24, 1.72, 37.74], [-1.14, 3.47, 36.83], [-5.4, 1.73, 35.68], [-3.33, 3.47, 35.1], [-0.4, 1.73, 34.7], [-12.54, -0.0, 32.73], [-2.59, 3.47, 32.41], [-0.52, 1.73, 31.74], [-4.74, 3.47, 30.54], [-2.67, 1.73, 29.87], [-13.78, -0.0, 29.55], [-4.85, 3.48, 27.58], [-1.93, 1.72, 27.17], [-13.9, -0.03, 26.59], [-4.08, 1.76, 25.41], [-2.01, 3.5, 24.53], [-12.97, -1.78, 24.43]], "relaxed_positions_A": [[-12.05, 2.31, 6.81], [-10.04, 1.15, 8.2], [-12.05, -0.0, 9.58], [-12.04, 2.32, 12.27], [-10.03, 1.16, 13.48], [-10.03, 3.48, 14.95], [-12.04, 2.32, 16.15], [-10.03, 1.16, 18.79], [-12.05, 0.01, 20.15], [-12.01, 2.34, 21.51], [-8.04, 2.31, 6.81], [-6.03, 1.15, 8.2], [-8.04, -0.0, 9.58], [-8.03, 2.32, 12.27], [-6.02, 1.16, 13.48], [-6.02, 3.48, 14.95], [-8.03, 2.32, 16.15], [-6.02, 1.11, 18.76], [-8.02, -0.02, 20.15], [-7.99, 2.3, 21.53], [-10.04, -1.16, 6.81], [-8.04, 4.63, 8.2], [-10.05, 3.47, 9.58], [-10.03, -1.16, 12.27], [-8.03, 4.63, 13.48], [-8.03, 0.0, 14.95], [-10.03, -1.16, 16.15], [-8.0, 4.62, 18.75], [-10.01, 3.48, 20.14], [-10.03, -1.16, 21.52], [-4.02, 2.31, 6.81], [-2.02, 1.15, 8.2], [-4.02, -0.0, 9.58], [-4.01, 2.32, 12.27], [-2.01, 1.16, 13.48], [-2.01, 3.48, 14.95], [-4.01, 2.32, 16.15], [-2.01, 1.12, 18.78], [-4.02, -0.02, 20.17], [-4.02, 2.3, 21.53], [-6.03, -1.16, 6.81], [-4.02, 4.63, 8.2], [-6.03, 3.47, 9.58], [-6.02, -1.16, 12.27], [-4.01, 4.63, 13.48], [-4.01, 0.0, 14.95], [-6.02, -1.16, 16.15], [-4.01, 4.64, 18.75], [-6.0, 3.44, 20.1], [-6.04, -1.22, 21.51], [-0.01, 2.31, 6.81], [-12.05, -2.32, 8.2], [-0.01, 6.95, 9.58], [-14.05, -1.16, 12.27], [-12.04, -2.32, 13.48], [-12.04, 0.0, 14.95], [0.0, 2.32, 16.15], [-12.03, -2.31, 18.79], [0.01, -0.0, 20.17], [-0.02, 2.33, 21.52], [-2.02, 5.79, 6.81], [-0.01, 4.63, 8.2], [-2.02, 3.47, 9.58], [-2.01, 5.79, 12.27], [-14.05, 1.16, 13.48], [0.0, 6.95, 14.95], [-2.01, 5.79, 16.15], [-0.02, 4.64, 18.78], [-2.03, 3.46, 20.12], [-1.99, 5.77, 21.53], [-6.15, 3.46, 38.13], [-10.24, 3.45, 37.87], [-8.14, -1.75, 36.97], [-12.4, 3.46, 35.82], [-10.33, -1.76, 35.23], [-7.4, 3.46, 34.83], [-5.49, 5.2, 32.86], [-9.59, -1.75, 32.54], [-7.52, 3.46, 31.87], [-11.73, -1.75, 30.67], [-9.67, 3.46, 30.0], [-6.73, 5.2, 29.68], [-11.86, -1.77, 27.69], [-8.94, 3.48, 27.28], [-6.87, 5.21, 26.71], [-11.1, 3.44, 25.55], [-9.05, -1.79, 24.61], [-6.12, 3.5, 24.52], [-6.15, -0.01, 38.13], [-10.24, -0.02, 37.87], [-8.14, 1.72, 36.97], [-12.4, -0.02, 35.82], [-10.33, 1.72, 35.23], [-7.4, -0.02, 34.83], [-5.49, 1.73, 32.86], [-9.59, 1.73, 32.54], [-7.52, -0.01, 31.87], [-11.73, 1.72, 30.67], [-9.67, -0.02, 30.0], [-6.73, 1.73, 29.68], [-11.87, 1.72, 27.7], [-8.94, -0.01, 27.28], [-6.88, 1.74, 26.69], [-11.12, -0.01, 25.56], [-9.07, 1.69, 24.64], [-6.1, 0.01, 24.54], [-13.17, 1.72, 38.13], [-3.22, 5.19, 37.87], [-1.12, -0.02, 36.97], [-5.38, 5.2, 35.82], [-3.3, -0.02, 35.23], [-0.37, 5.2, 34.83], [-12.52, 3.46, 32.86], [-2.56, -0.01, 32.54], [-0.49, 5.2, 31.87], [-4.71, -0.01, 30.67], [-2.64, 5.19, 30.0], [-13.76, 3.46, 29.68], [-4.84, 0.0, 27.68], [-1.92, 5.19, 27.29], [-13.91, 3.45, 26.69], [-4.09, 5.21, 25.55], [-2.04, 0.01, 24.62], [-13.15, 1.68, 24.54], [-13.17, -1.75, 38.13], [-3.22, 1.72, 37.87], [-1.12, 3.46, 36.97], [-5.38, 1.72, 35.82], [-3.3, 3.46, 35.23], [-0.37, 1.72, 34.83], [-12.52, -0.01, 32.86], [-2.56, 3.47, 32.54], [-0.49, 1.73, 31.87], [-4.71, 3.46, 30.67], [-2.64, 1.72, 30.0], [-13.76, -0.01, 29.68], [-4.84, 3.47, 27.68], [-1.93, 1.72, 27.27], [-13.91, -0.04, 26.72], [-4.1, 1.74, 25.51], [-2.02, 3.5, 24.61], [-13.07, -1.77, 24.56]], "largest_force_eV_per_A": 0.037}, "notes_on_the_results": {"warnings": ["NbSb₂ has few states at its Fermi level, which its faces, strain or doping can therefore move, and it's calculated without spin–orbit coupling."]}, "run_times": ["structure search with the learned potential PET-MAD and D3 (142 atoms): 143 s on 16 vCPUs (AMD EPYC).", "r²SCAN+rVV10 relaxation of a slab in our DFT code, 3 runs (70 to 142 atoms): 114 to 728 s each on 16 vCPUs (AMD EPYC).", "r²SCAN+rVV10 single point of a slab in our DFT code (142 atoms): 431 s on 60 vCPUs (AMD EPYC).", "r²SCAN+rVV10 single point of a slab in our DFT code, 2 runs (70 to 72 atoms): 208 to 256 s each on 16 vCPUs (AMD EPYC)."]}